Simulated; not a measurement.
{"formula": "K7PaP4", "space_group": "Pmn2_1", "property": "electric field gradients and quadrupole couplings", "method": {"name": "r²SCAN+rVV10", "program": "dft", "known_error": "In our tests on 74 crystals, 83 quadrupole couplings of various elements lay typically 10% from the measured ones, and within 25% four times in five, though small ones can be far off."}, "notes": ["The gradients are for atoms at rest. Vzz is the tensor's principal value of largest size. A coupling is the size of eQVzz/h, for the isotope's tabulated quadrupole moment Q (Stone, IAEA, INDC(NDS)-0833, 2021). A site's number counts its element's sites in the structure's order. The gradients are calculated with harder PAW data than usual, which can change the gradients at elements other than Pa by about a tenth.", "Spin–orbit coupling is left out, which can move the gradients at and beside Pa. In our tests it moved some heavy elements' by next to nothing, and Bi's in Bi₂Se₃ by over half.", "The remaining notes are on the crystal's structure and ground state.", "Few compounds of Pa have been made, so a missing competing phase is likelier than usual.", "The gap in r²SCAN+rVV10 is typically 20 to 30% too narrow, by our tests.", "With spin–orbit coupling a gap in r²SCAN+rVV10 is usually too narrow, so it needn't be nearer the real one than the gap without."], "values": {"sites": {"K1": {"Vzz_1e21_V_per_m2": 0.75, "asymmetry": 0.42, "isotope": "39K", "quadrupole_coupling_size_MHz": 1.1, "highest_NQR_line_MHz": 0.565}, "K2": {"Vzz_1e21_V_per_m2": 3.07, "asymmetry": 0.23, "isotope": "39K", "quadrupole_coupling_size_MHz": 4.47, "highest_NQR_line_MHz": 2.26}, "K3": {"Vzz_1e21_V_per_m2": -1.59, "asymmetry": 0.5, "isotope": "39K", "quadrupole_coupling_size_MHz": 2.32, "highest_NQR_line_MHz": 1.21}, "K4": {"Vzz_1e21_V_per_m2": -1.96, "asymmetry": 0.14, "isotope": "39K", "quadrupole_coupling_size_MHz": 2.86, "highest_NQR_line_MHz": 1.43}, "K5": {"Vzz_1e21_V_per_m2": 2.08, "asymmetry": 0.2, "isotope": "39K", "quadrupole_coupling_size_MHz": 3.03, "highest_NQR_line_MHz": 1.53}, "Pa": {"Vzz_1e21_V_per_m2": 14.8, "asymmetry": 0.26, "Vzz_axis": "towards a neighbouring P"}, "P1": {"Vzz_1e21_V_per_m2": -4.81, "asymmetry": 0.4}, "P2": {"Vzz_1e21_V_per_m2": -4.1, "asymmetry": 0.04}, "P3": {"Vzz_1e21_V_per_m2": -4.27, "asymmetry": 0.03}}}, "structure": {"cell": {"a": 10.153, "b": 9.222, "c": 8.107}, "sites": [["K", "2a", 0, 0.0502, 0], ["K", "2a", 0, 0.3418, 0.2308], ["K", "2a", 0, 0.9274, 0.4636], ["K", "4b", 0.2125, 0.547, 0.49], ["K", "4b", 0.2188, 0.1666, 0.6659], ["Pa", "2a", 0, 0.6787, 0.8616], ["P", "2a", 0, 0.4007, 0.782], ["P", "2a", 0, 0.6805, 0.1853], ["P", "4b", 0.2156, 0.8217, 0.767]], "relaxed_in": "r²SCAN+rVV10", "starting_structure": "a guess, made by putting other elements into another crystal's structure, and relaxing or resizing it with learned potentials"}, "ground_state": {"method": "r²SCAN+rVV10", "program": "dft", "energy_above_hull_meV_per_atom": 0, "magnetic_order": "none"}, "run_times": {"this_property": ["r²SCAN+rVV10 single point with electric field gradients (24 atoms, 54 k-points, 800 eV cutoff): 3.0 min on 16 vCPUs (Intel Xeon)."]}}